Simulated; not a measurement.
{"formula": "Mg3CdTe4", "space_group": "P-43m", "property": "a dopant's or impurity's charge states, levels and formation energy", "of": {"defect": "Ta on Mg's site"}, "series": ["Guests on Mg's site in Mg3CdTe4 (P-43m)", "Ta on Mg's site in different crystals"], "results": {"r²SCAN+rVV10": {"method": {"name": "r²SCAN+rVV10 supercell at one k-point, searched from several starting structures in PBEsol, corrected for its size, and set against HSE06's band edges, with the energies of the states that are stable or nearly so from a larger supercell of 96 atoms", "program": "VASP 6.6.1 for the supercells and the alignment of the band edges, and our DFT code for the host's permittivities, gap in HSE06 and competing phases, with our own scripts for the search, the relaxations and the size correction", "known_error": "As it's run here, against 33 measured levels of 4d and 5d metals on a site (21 in Si or Ge), this method was 0.18 eV off on average, or 14% of the gap (35% at worst), and mostly too high, where guessing mid-gap is 26% off. Any that it didn't find in the gap (5) count as at its edge. That passed our mark. The tests of the method as it's run here weren't blind: the calculation, and our rules for which values count, were refined after results on those cases had been seen, though nothing was fitted to them. Formation energies were checked only for 8 interstitial 3d metals in Si, and were 0.43 eV (16%) from measured ones on average, and mostly too low.", "formation_energies": "They are VASP's, all shifted by under 0.01 eV, which is our DFT code's difference from it on single points at a charge of +1, each with its own elements. That is because VASP's PAW files here are lighter."}, "values": {"host_band_gap_in_HSE06_eV": 2.75, "stable_charges": [3, 2, 1, 0, -1], "transition_levels": [{"charges": "+3/+2", "above_valence_band_eV": 0.34, "below_conduction_band_eV": 2.42}, {"charges": "+2/+1", "above_valence_band_eV": 0.74, "below_conduction_band_eV": 2.01}, {"charges": "+1/0", "above_valence_band_eV": 2.24, "below_conduction_band_eV": 0.51}, {"charges": "0/-1", "above_valence_band_eV": 2.57, "below_conduction_band_eV": 0.19}], "formation_energy_with_fermi_level_at_valence_band_top_eV": {"+3": -0.09, "+2": 0.25, "+1": 0.99, "0": 3.23, "-1": 5.8, "-2": 8.89}, "formation_energy_with_fermi_level_in_mid_gap_eV": 2.37, "growth_for_these_energies": {"favours_the_defect": "most", "chemical_potentials_from_elements_at_0_K_eV": {"Ta": -0.09, "Mg": -1.42}, "in_equilibrium_with": ["solid Ta₂₁Te₁₃ from the Materials Project", "solid Ta₂Te₃ from the Materials Project", "solid MgTe from the Materials Project"]}, "unpaired_electrons": {"+3": 0, "+2": 1, "+1": 2, "0": 3, "-1": 2}}, "bader_charges": {"method": "Bader's partition of r²SCAN+rVV10's density in our DFT code, on VASP's structures and spins, in units of e. They are usually much smaller than formal charges.", "by_the_cell's_charge": {"+3": {"guest": 1.56, "atom_that_it_replaces": 1.6, "nearest_neighbours": [{"element": "Te", "count": 4, "mean_charge": -0.93, "in_the_perfect_crystal": -1.36}]}, "+2": {"guest": 1.44, "atom_that_it_replaces": 1.6, "nearest_neighbours": [{"element": "Te", "count": 4, "mean_charge": -1.02, "in_the_perfect_crystal": -1.36}]}, "+1": {"guest": 1.27, "atom_that_it_replaces": 1.6, "nearest_neighbours": [{"element": "Te", "count": 4, "mean_charge": -1.12, "in_the_perfect_crystal": -1.36}]}, "0": {"guest": 1.03, "atom_that_it_replaces": 1.6, "nearest_neighbours": [{"element": "Te", "count": 4, "mean_charge": -1.19, "in_the_perfect_crystal": -1.36}]}, "−1": {"guest": 1.12, "atom_that_it_replaces": 1.6, "nearest_neighbours": [{"element": "Cd", "count": 1, "mean_charge": 0.08, "in_the_perfect_crystal": 0.62}, {"element": "Te", "count": 4, "mean_charge": -1.2, "in_the_perfect_crystal": -1.36}]}}}, "second_code": {"method": "Our DFT code repeated the stable states in r²SCAN+rVV10 as single points on VASP's structures and spins, with its own PAW files and its own energies of the elements. It then searched each for a lower electronic state, with the spin free and the atoms held. The structures, the band edges, any change in a larger supercell and any hydrogen-like estimate are taken from the first calculation, so those aren't checked.", "levels_above_valence_band": {"(+3/+2)": {"VASP_eV": 0.34, "dft_eV": 0.33, "difference_as_percent_of_the_gap": -0.3}, "(+2/+1)": {"VASP_eV": 0.74, "dft_eV": 0.74, "difference_as_percent_of_the_gap": 0.0}, "(+1/0)": {"VASP_eV": 2.24, "dft_eV": 2.25, "difference_as_percent_of_the_gap": 0.2}, "(0/−1)": {"VASP_eV": 2.57, "dft_eV": 2.57, "difference_as_percent_of_the_gap": 0.3}}, "formation_energy_from_the_elements_in_mid_gap": {"VASP_eV": 3.71, "dft_eV": 3.71, "difference_as_percent": -0.1}, "search_by_charge": {"+3": "It found no state more than 0.05 eV lower.", "+2": "It found no state more than 0.05 eV lower.", "+1": "It found no state more than 0.05 eV lower.", "0": "It found no state more than 0.05 eV lower.", "−1": "It found no state more than 0.05 eV lower."}}, "g0w0": {"method": "Our DFT code ran G₀W₀ from r²SCAN, without spin–orbit coupling, on the host's own cell, with a k-mesh of 3×3×3, and on the defect's closed shells, with the supercell's 48 sites and one k-point. A closed shell's quasiparticle gives the level with the atoms held, and our own code corrects that for the cell's size, taking its charge as a point. VASP's energy of the relaxation that follows is added where an electron leaves, and subtracted where one arrives. A level that takes several electrons at once is the mean of its steps. These levels weren't converged in the cell's size or checked against measurements, and a d or f level can depend strongly on the functional from which G₀W₀ starts.", "host's_gap_eV": 3.29, "levels": {"(+3/+2)": {"r²SCAN+rVV10's_level_as_percent_of_HSE06's_gap": 12, "G₀W₀'s_level_above_its_valence_band_eV": 0.67, "as_percent_of_its_gap": 20, "steps": [{"from_charge": 3, "to_charge": 2, "G₀W₀'s_level_with_the_atoms_held_eV": 0.83, "r²SCAN+rVV10's_relaxation_energy_eV": 0.21, "change_in_a_larger_supercell_eV": 0.04}]}}}}, "HSE06": {"method": {"name": "HSE06 supercell at one k-point, with the atoms relaxed from where r²SCAN+rVV10 left them after a search in PBEsol, and corrected for its size, with r²SCAN+rVV10's changes of energy in a larger supercell of 96 atoms", "program": "Our DFT code, after the semilocal runs in VASP 6.6.1, with our own scripts for the search, the relaxations and the size correction", "known_error": "As it's run here, against 33 measured levels of 4d and 5d metals on a site (21 in Si or Ge), this method was 0.12 eV off on average, or 10% of the gap (32% at worst), and mostly too high, where guessing mid-gap is 26% off. Any that it didn't find in the gap (6) count as at its edge. That passed our mark. The tests of the method as it's run here weren't blind: the calculation, and our rules for which values count, were refined after results on those cases had been seen, though nothing was fitted to them."}, "values": {"host_band_gap_eV": 2.75, "stable_charges": [3, 2, 1, 0, -1], "transition_levels": [{"charges": "+3/+2", "above_valence_band_eV": 0.2, "below_conduction_band_eV": 2.55}, {"charges": "+2/+1", "above_valence_band_eV": 0.67, "below_conduction_band_eV": 2.08}, {"charges": "+1/0", "above_valence_band_eV": 2.17, "below_conduction_band_eV": 0.59}, {"charges": "0/-1", "above_valence_band_eV": 2.66, "below_conduction_band_eV": 0.09}], "capture_of_a_carrier": {"charge_before": 2, "captures": "electron", "zero_phonon_line_eV": 2.08, "relaxation_energy_eV": 0.27, "mean_phonon_energy_meV": 24, "huang_rhys_factor": 11.4, "classical_barrier_to_nonradiative_capture_eV": 3.05, "emission_peak_if_radiative_eV": 1.81, "emission_width_at_300_K_eV": 0.29}}}, "DD-RSH-CAM": {"method": {"name": "DD-RSH-CAM supercell at one k-point, with the atoms relaxed from where r²SCAN+rVV10 left them after a search in PBEsol, and corrected for its size, with r²SCAN+rVV10's changes of energy in a larger supercell of 96 atoms", "program": "Our DFT code, after the semilocal runs in VASP 6.6.1, with our own scripts for the search, the relaxations and the size correction", "known_error": "As it's run here, against 31 measured levels of 4d and 5d metals on a site (21 in Si or Ge), this method was 0.17 eV off on average, or 13% of the gap (32% at worst), and mostly too high, where guessing mid-gap is 25% off. Any that it didn't find in the gap (6) count as at its edge. That passed our mark. It gave no value for 2 more. The tests of the method as it's run here weren't blind: the calculation, and our rules for which values count, were refined after results on those cases had been seen, though nothing was fitted to them."}, "values": {"host_band_gap_eV": 3.36, "stable_charges": [3, 2, 1, 0, -1], "transition_levels": [{"charges": "+3/+2", "above_valence_band_eV": 0.33, "below_conduction_band_eV": 3.02}, {"charges": "+2/+1", "above_valence_band_eV": 0.81, "below_conduction_band_eV": 2.55}, {"charges": "+1/0", "above_valence_band_eV": 2.44, "below_conduction_band_eV": 0.91}, {"charges": "0/-1", "above_valence_band_eV": 3.17, "below_conduction_band_eV": 0.19}], "capture_of_a_carrier": {"charge_before": 0, "captures": "hole", "zero_phonon_line_eV": 2.44, "relaxation_energy_eV": 0.25, "mean_phonon_energy_meV": 23, "huang_rhys_factor": 10.8, "classical_barrier_to_nonradiative_capture_eV": 4.82, "emission_peak_if_radiative_eV": 2.19, "emission_width_at_300_K_eV": 0.28}}}}, "formation_energy_from_the_elements_in_mid_gap": {"about": "The guest comes from its element at 0 K, and any atom that it replaces returns to its own, so no compound limits their chemical potentials. The Fermi level is in the middle of HSE06's gap, and each method has its own lowest charge there. The elements have r²SCAN's structures and magnetic orders in each method, but for weak moments and moves worth under 0.05 eV, and any change that r²SCAN found in a larger supercell is added in each. Unless it's noted otherwise, the r²SCAN and rev-vdW-DF2 values are VASP's, shifted by our DFT code's difference from it on single points in r²SCAN. The HSE06 value comes from the same code and supercells as its levels, with no dispersion forces. The rev-vdW-DF2 value comes from single points in VASP on r²SCAN's structures and spins, at each charge within 0.5 eV of the lowest in r²SCAN. HSE06's and rev-vdW-DF2's formation energies haven't been checked against measurements. HSE06's value rests on elemental Ta, and a hybrid is poorly suited to a metal with partly filled d bands.", "r²SCAN+rVV10": {"program": "VASP, shifted towards our DFT code", "charge": 1, "energy_eV": 3.71}, "HSE06": {"program": "our DFT code", "charge": 1, "energy_eV": 3.53, "by_charge_with_fermi_level_at_valence_band_top_eV": {"+3": 1.28, "+2": 1.48, "+1": 2.15, "0": 4.32, "−1": 6.99}}, "rev-vdW-DF2": {"program": "VASP, shifted towards our DFT code", "charge": 1, "energy_eV": 3.98}, "agreement": {"on_the_sign": "they agree", "spread_eV": 0.45, "spread_as_percent_of_the_mean_size": 12}}, "explaining_quantities": {"about": "These are for the first supercell, and the charges that came out stable, except those whose energy is only an estimate. Each functional relaxes from the last one's structure, and stops once it's predicted to gain under 8 meV more (16 in r²SCAN, after its first step), so distances may be a few hundredths of an Å off its own minimum, or still the last one's. One k-point can split bonds that should be equal, by as much as 6% for a soft centre in a narrow gap, and so a splitting of that size doesn't show a real distortion. A guest's move off its site may be false too. Orbitals are Kohn–Sham ones at the supercell's one k-point, which misses the band edges, and count from that functional's own valence-band top with no correction for the cell's charge, so they aren't transition levels. The nearest atoms needn't all be bonded.", "host_band_edges_on_r²SCAN+rVV10's_structure_with_the_mean_potentials_aligned": {"r²SCAN+rVV10": {"valence_band_top_eV": 0.0, "conduction_band_bottom_eV": 2.4}, "HSE06": {"valence_band_top_eV": -0.29, "conduction_band_bottom_eV": 2.46}}, "host_static_permittivity_in_r²SCAN_principal_values": [7.9, 7.9, 7.9], "r²SCAN+rVV10": {"moments_and_shares": "within VASP's atomic spheres", "nearest_atoms_of_the_replaced_atom_Å": {"Te": [2.79, 2.78, 2.79, 2.79]}, "by_charge": {"+3": {"nearest_atoms_Å": {"Te": [2.65, 2.65, 2.65, 2.65]}, "guest_off_its_site_Å": 0.02, "largest_move_of_a_host_atom_Å": 0.25, "the_cell's_moment_μB": 0, "highest_filled_orbital": {"eV": -0.42, "percent_on_the_guest": 0}, "lowest_empty_orbital": {"eV": 0.95, "percent_on_the_guest": 75}}, "+2": {"nearest_atoms_Å": {"Te": [2.7, 2.7, 2.71, 2.71]}, "guest_off_its_site_Å": 0.01, "largest_move_of_a_host_atom_Å": 0.17, "the_cell's_moment_μB": 1, "moment_on_the_guest_μB": 0.71, "highest_filled_orbital": {"eV": 0.57, "percent_on_the_guest": 69}, "lowest_empty_orbital": {"eV": 1.0, "percent_on_the_guest": 79}}, "+1": {"nearest_atoms_Å": {"Te": [2.76, 2.76, 2.76, 2.76]}, "guest_off_its_site_Å": 0.01, "largest_move_of_a_host_atom_Å": 0.07, "the_cell's_moment_μB": 2, "moment_on_the_guest_μB": 1.33, "highest_filled_orbital": {"eV": 0.82, "percent_on_the_guest": 75}, "lowest_empty_orbital": {"eV": 2.13, "percent_on_the_guest": 71}}, "0": {"nearest_atoms_Å": {"Te": [2.79, 2.79, 2.8, 2.8]}, "guest_off_its_site_Å": 0.07, "largest_move_of_a_host_atom_Å": 0.09, "the_cell's_moment_μB": 3, "moment_on_the_guest_μB": 1.74, "highest_filled_orbital": {"eV": 2.11, "percent_on_the_guest": 73}, "lowest_empty_orbital": {"eV": 2.65, "percent_on_the_guest": 72}}, "-1": {"nearest_atoms_Å": {"Te": [2.81, 2.81, 2.81, 2.91], "Cd": [2.84]}, "guest_off_its_site_Å": 0.33, "largest_move_of_a_host_atom_Å": 1.88, "the_cell's_moment_μB": 2, "moment_on_the_guest_μB": 1.32, "highest_filled_orbital": {"eV": 1.56, "percent_on_the_guest": 22}, "lowest_empty_orbital": {"eV": 2.38, "percent_on_the_guest": 75}}}}, "HSE06": {"moments_and_shares": "Hirshfeld's and Voronoi's, in our DFT code", "nearest_atoms_of_the_replaced_atom_Å": {"Te": [2.79, 2.78, 2.79, 2.79]}, "by_charge": {"+3": {"nearest_atoms_Å": {"Te": [2.63, 2.63, 2.63, 2.63]}, "guest_off_its_site_Å": 0.02, "largest_move_of_a_host_atom_Å": 0.26, "the_cell's_moment_μB": 0, "highest_filled_orbital": {"eV": -0.44, "percent_on_the_guest": 0}, "lowest_empty_orbital": {"eV": 1.44, "percent_on_the_guest": 54}}, "+2": {"nearest_atoms_Å": {"Te": [2.68, 2.68, 2.68, 2.68]}, "guest_off_its_site_Å": 0.01, "largest_move_of_a_host_atom_Å": 0.16, "the_cell's_moment_μB": 1, "moment_on_the_guest_μB": 0.82, "highest_filled_orbital": {"eV": 0.47, "percent_on_the_guest": 49}, "lowest_empty_orbital": {"eV": 1.58, "percent_on_the_guest": 59}}, "+1": {"nearest_atoms_Å": {"Te": [2.74, 2.74, 2.74, 2.74]}, "guest_off_its_site_Å": 0.01, "largest_move_of_a_host_atom_Å": 0.07, "the_cell's_moment_μB": 2, "moment_on_the_guest_μB": 1.59, "highest_filled_orbital": {"eV": 0.76, "percent_on_the_guest": 54}, "lowest_empty_orbital": {"eV": 2.63, "percent_on_the_guest": 50}}, "0": {"nearest_atoms_Å": {"Te": [2.76, 2.76, 2.77, 2.77]}, "guest_off_its_site_Å": 0.08, "largest_move_of_a_host_atom_Å": 0.09, "the_cell's_moment_μB": 3, "moment_on_the_guest_μB": 2.2, "highest_filled_orbital": {"eV": 2.07, "percent_on_the_guest": 54}, "lowest_empty_orbital": {"eV": 3.16, "percent_on_the_guest": 47}}, "-1": {"nearest_atoms_Å": {"Te": [2.76, 2.76, 2.76, 2.88], "Cd": [2.83]}, "guest_off_its_site_Å": 0.33, "largest_move_of_a_host_atom_Å": 1.88, "the_cell's_moment_μB": 2, "moment_on_the_guest_μB": 1.6, "highest_filled_orbital": {"eV": 1.72, "percent_on_the_guest": 15}, "lowest_empty_orbital": {"eV": 2.9, "percent_on_the_guest": 50}}}}, "DD-RSH-CAM": {"moments_and_shares": "Hirshfeld's and Voronoi's, in our DFT code", "nearest_atoms_of_the_replaced_atom_Å": {"Te": [2.78, 2.78, 2.78, 2.78]}, "by_charge": {"+3": {"nearest_atoms_Å": {"Te": [2.62, 2.63, 2.63, 2.63]}, "guest_off_its_site_Å": 0.02, "largest_move_of_a_host_atom_Å": 0.25, "the_cell's_moment_μB": 0, "highest_filled_orbital": {"eV": -0.45, "percent_on_the_guest": 0}, "lowest_empty_orbital": {"eV": 1.99, "percent_on_the_guest": 53}}, "+2": {"nearest_atoms_Å": {"Te": [2.68, 2.68, 2.68, 2.68]}, "guest_off_its_site_Å": 0.01, "largest_move_of_a_host_atom_Å": 0.15, "the_cell's_moment_μB": 1, "moment_on_the_guest_μB": 0.85, "highest_filled_orbital": {"eV": 0.26, "percent_on_the_guest": 44}, "lowest_empty_orbital": {"eV": 2.1, "percent_on_the_guest": 57}}, "+1": {"nearest_atoms_Å": {"Te": [2.73, 2.73, 2.73, 2.73]}, "guest_off_its_site_Å": 0.01, "largest_move_of_a_host_atom_Å": 0.06, "the_cell's_moment_μB": 2, "moment_on_the_guest_μB": 1.62, "highest_filled_orbital": {"eV": 0.56, "percent_on_the_guest": 49}, "lowest_empty_orbital": {"eV": 3.21, "percent_on_the_guest": 48}}, "0": {"nearest_atoms_Å": {"Te": [2.78, 2.79, 2.79, 2.79]}, "guest_off_its_site_Å": 0.09, "largest_move_of_a_host_atom_Å": 0.1, "the_cell's_moment_μB": 3, "moment_on_the_guest_μB": 2.28, "highest_filled_orbital": {"eV": 2.0, "percent_on_the_guest": 55}, "lowest_empty_orbital": {"eV": 3.79, "percent_on_the_guest": 45}}, "-1": {"nearest_atoms_Å": {"Te": [2.78, 2.78, 2.78, 2.89], "Cd": [2.86]}, "guest_off_its_site_Å": 0.32, "largest_move_of_a_host_atom_Å": 1.86, "the_cell's_moment_μB": 2, "moment_on_the_guest_μB": 1.67, "highest_filled_orbital": {"eV": 1.9, "percent_on_the_guest": 15}, "lowest_empty_orbital": {"eV": 3.53, "percent_on_the_guest": 49}}}}}, "structure": {"host": {"relaxed_in": "r²SCAN+rVV10", "relaxed_by": "our DFT code", "cell": {"a": 6.458}, "sites": [["Mg", "3c", 0, 0.5, 0.5], ["Cd", "1a", 0, 0, 0], ["Te", "4e", 0.2529, 0.2529, 0.2529]], "starting_structure": "an ordered model of a disordered alloy, made by putting other elements into a structure from the Materials Project or the Crystallography Open Database and relaxing it with the learned potential PET-OMat"}, "defect_in_r²SCAN+rVV10": {"supercell_vectors_Å": [[6.458, -6.458, 6.458], [6.458, -6.458, -6.458], [6.458, 12.917, 0.0]], "the_16_nearest_atoms_from_the_guest_by_charge_Å": {"+3": [["Te", 1.52, 1.54, 1.53], ["Te", 1.51, -1.54, -1.54], ["Te", -1.52, -1.54, 1.53], ["Te", -1.52, 1.54, -1.54], ["Mg", -3.28, -0.11, -3.27], ["Mg", 3.28, 0.11, -3.27], ["Mg", -3.32, 0.07, 3.26], ["Mg", 3.32, -0.07, 3.26], ["Mg", 3.29, -3.3, 0.08], ["Mg", -3.29, 3.29, 0.08], ["Mg", 3.32, 3.27, -0.11], ["Mg", -3.32, -3.28, -0.11], ["Cd", 0.18, 3.36, -3.34], ["Cd", -0.12, 3.37, 3.33], ["Cd", 0.12, -3.38, 3.33], ["Cd", -0.18, -3.37, -3.35]], "+2": [["Te", 1.53, 1.57, 1.58], ["Te", -1.53, -1.57, 1.58], ["Te", 1.53, -1.57, -1.58], ["Te", -1.52, 1.58, -1.59], ["Mg", -3.25, -0.08, -3.25], ["Mg", 3.26, 0.08, -3.25], ["Mg", -3.26, 3.26, 0.06], ["Mg", -3.28, -3.25, -0.07], ["Mg", -3.29, 0.05, 3.24], ["Mg", 3.26, -3.27, 0.06], ["Mg", 3.29, 3.25, -0.07], ["Mg", 3.29, -0.05, 3.24], ["Cd", 0.13, 3.31, -3.3], ["Cd", -0.12, -3.32, -3.3], ["Cd", -0.08, 3.32, 3.3], ["Cd", 0.09, -3.33, 3.29]], "+1": [["Te", 1.61, 1.58, 1.58], ["Te", -1.6, -1.59, 1.59], ["Te", 1.61, -1.59, -1.58], ["Te", -1.61, 1.59, -1.58], ["Mg", -3.24, -0.05, -3.24], ["Mg", 3.25, 0.05, -3.24], ["Mg", -3.25, -3.25, -0.04], ["Mg", -3.25, 3.25, 0.04], ["Mg", 3.26, 3.24, -0.04], ["Mg", 3.25, -3.26, 0.04], ["Mg", -3.26, 0.03, 3.25], ["Mg", 3.26, -0.04, 3.25], ["Cd", 0.06, 3.26, -3.25], ["Cd", -0.04, 3.26, 3.26], ["Cd", -0.06, -3.27, -3.25], ["Cd", 0.04, -3.28, 3.26]], "0": [["Te", 1.73, -1.59, -1.5], ["Te", -1.72, 1.61, -1.5], ["Te", 1.66, 1.55, 1.63], ["Te", -1.66, -1.54, 1.64], ["Cd", 0.0, -3.19, -3.13], ["Cd", 0.0, 3.2, -3.13], ["Mg", -3.27, -0.01, -3.16], ["Mg", 3.27, 0.03, -3.17], ["Cd", -0.02, -3.2, 3.27], ["Mg", -3.25, -3.21, 0.05], ["Cd", 0.02, 3.21, 3.27], ["Mg", 3.25, 3.23, 0.05], ["Mg", 3.29, -3.25, 0.11], ["Mg", -3.29, 3.27, 0.11], ["Mg", 3.25, -0.02, 3.3], ["Mg", -3.26, 0.04, 3.31]], "-1": [["Te", -2.01, 1.38, -1.39], ["Te", 1.62, -1.86, -1.35], ["Te", 1.6, 1.33, 1.89], ["Cd", 0.96, 1.88, -1.89], ["Te", -1.62, -1.72, 1.71], ["Mg", 3.08, 2.99, 0.17], ["Mg", 3.15, -0.21, -3.05], ["Cd", -0.12, -3.46, -2.93], ["Mg", -3.41, 3.04, 0.3], ["Mg", -3.43, -0.31, -3.02], ["Cd", -0.07, 2.95, 3.51], ["Mg", 3.23, -3.41, 0.36], ["Mg", 3.24, -0.41, 3.4], ["Mg", -3.29, -0.22, 3.41], ["Mg", -3.3, -3.44, 0.24], ["Cd", -0.09, -3.45, 3.41]]}}}, "notes": {"on all the methods": ["Charges from +3 to −3 were calculated, in a supercell of 48 atoms whose images lie 11.2 Å apart. There, at one mean-value k-point, away from Γ, VASP relaxed 82 defect structures with PBEsol, and then, with r²SCAN+rVV10, the best at each charge that the defect held. A relaxation stops, often at its first step in the second functional, once it is predicted to gain under 4 meV more in the first or 8 meV in the second (16 after its first step), and that gain is counted. One that runs out of steps may have up to 50 meV left. The size correction (after Kumagai and Oba) uses a static permittivity of 7.9. Of the structures in PBEsol, 40 began from random distortions, at charges of +3, +2, +1, 0, −1 and −2. Where PBEsol left other forms near the best there, the lowest few were relaxed in r²SCAN+rVV10 too. Last, six in PBEsol began from the best structure of a nearby charge. That stage found no clearly lower state that is counted.", "Only the nearest neighbours are listed, so longer bonds may be left out.", "Every value leaves out spin–orbit coupling, which in r²SCAN+rVV10 narrows the host's gap by 0.26 eV (11%). It is strong in the 5d shell of Ta, so any level or spin that involves that shell is less sure.", "The host was relaxed with its symmetry kept. On a coarser k-mesh that both codes took, VASP's gap with the supercell's PAW files differs from our DFT code's in HSE06 by −0.081 eV (−3.0%), and in DD-RSH-CAM by −0.085 eV (−2.5%). The conduction-band bottom is set by our DFT code's gap, so depths below it from VASP's cells would change by as much against VASP's own.", "DD-RSH-CAM's share of exact exchange comes from the electronic permittivity in r²SCAN, and wasn't made self-consistent. Fitted to the screening in the random-phase approximation on r²SCAN's bands, its inverse range is 1.11 Å⁻¹.", "The search can still miss a lower structure. In 91 settled defects of a random sample, twelve further random starting structures at each charge that they held lowered the least energy at some Fermi level by over 0.1 eV in 11, in r²SCAN's first supercell. The median of those falls was 0.4 eV (17% of the gap), and the largest 1.9 eV. Counting unstable charges too, 27 of 424 states fell by over 0.1 eV. This record's values include no such further random structures.", "To scale any error here, 0.1 eV is 3.6% of this crystal's gap in HSE06. The tests and other runs of ours that the methods' notes cite mostly used earlier builds of the programs."], "on r²SCAN+rVV10": ["Aligned by the mean electrostatic potential, HSE06's valence-band top lies 0.29 eV below r²SCAN+rVV10's, and its conduction-band bottom 0.06 eV above r²SCAN+rVV10's, whose gap is 2.40 eV with the supercell's settings. Unless it is said below, a deep level stays put while those edges move, so its depth changes by that edge's shift.", "With r²SCAN+rVV10, VASP also relaxed the states that are stable or nearly so in a larger supercell, of 96 atoms whose images lie 15.8 Å apart, and corrected them likewise. That changed their energies by −0.08 eV at +3, −0.05 eV at +2, −0.03 eV at +1, −0.03 eV at 0 and −0.04 eV at −1. The results include those changes, while the structures and the relaxation that follows a capture are the first cell's. Any other charge takes the change of the nearest one that was repeated. Counting from the valence-band top, the first cell alone gave (+3/+2) at 0.30 eV; (+2/+1) at 0.73 eV; (+1/0) at 2.25 eV; (0/−1) at 2.58 eV.", "At a charge of +3, it has 4 Te at 2.65 Å, where Mg had 4 Te at 2.79 Å. At a charge of +2, with one unpaired electron and 86% of the atoms' spin on one Ta, it has 4 Te at 2.70 Å, where Mg had 4 Te at 2.79 Å. At a charge of +1, with two unpaired electrons and 90% of the atoms' spin on one Ta, it has 4 Te at 2.76 Å, where Mg had 4 Te at 2.79 Å. At a charge of 0, with three unpaired electrons and 87% of the atoms' spin on one Ta, it has 4 Te at 2.79 Å, where Mg had 4 Te at 2.79 Å. At a charge of −1, with two unpaired electrons and 90% of the atoms' spin on one Ta, it has 4 Te at 2.81 to 2.91 Å and 1 Cd at 2.84 Å, where Mg had 4 Te at 2.79 Å, and lies 0.3 Å off the site, and one Cd atom has moved 1.9 Å towards the defect's site.", "These energies put the crystal 1 meV per atom above its competing phases of other formulas, which is within the functional's error, so it is taken as level with them, which narrows the chemical potentials' range or fixes them.", "Of that relaxation, 0.08 eV is the correction for the cell's size, mostly for the ions' polarisation beyond it. The motion and its forces are only those within the cell. By the forces that set off that motion, the phonons' mean energy is 25 meV, and so the Huang–Rhys factor is 9.2. That makes the band 0.17 eV wide at half its height in the cold, and 0.26 eV at 300 K. The two states' parabolas cross 3.5 eV up, which is the classical barrier to capture without light. Any error in HSE06's gap passes into these energies. Stiff modes rule the phonons' mean energy, so the Huang–Rhys factor is a lower bound. This isn't the light of a transition within Ta's own d or f shells, which wasn't calculated. In our tests of an earlier version of this method in GaN, emission peaks were 0.15 to 0.9 eV too low, or 4 to 26% of its gap.", "Where Ta has a partly filled d or f shell, its levels are less sure, since r²SCAN misplaces such a shell.", "With the Fermi level at the valence-band top, the formation energy is 12.44 eV at a charge of −3. By these runs that charge is never stable, and in a larger cell the defect may not keep it.", "With the Fermi level less than 0.03 eV above the valence-band top its energy is below zero, so it would form until it had pushed the Fermi level back.", "The size correction reaches 1.8 eV in the first supercell, so the energy at a charge of +3 is less sure. HSE06 often makes so wide a gap too narrow, by a few tenths of an eV or, in the widest, by over 2 eV, so levels may lie further from one edge or both than is given, and one just inside the true gap may be missed. The edges' error also passes into the formation energies of charged states, and of those with a shallow or localised carrier.", "The chemical potentials rest on energies at 0 K in r²SCAN+rVV10, by our DFT code, of the elements, the host and any competing phases, each relaxed within its symmetry and searched for lower magnetic states in small cells. Those phases were picked from lists of known and predicted crystals by earlier calculations and learned potentials' estimates, so one may have been missed. Unmeasured cells that seem to be only the host with a little of the guest weren't counted.", "The potentials depend on a compound of which our lists have no measured structure. If it isn't really so stable, the defect would usually cost less."], "on HSE06": ["Our DFT code then relaxed the perfect cell and eight of the defect's structures in HSE06, on the same lattice but without dispersion forces. The perfect cell's atoms hardly moved. The valence-band top and the gap of 2.75 eV are HSE06's by our DFT code for the crystal's own cell, whose atoms were relaxed likewise, but on a k-mesh and with its symmetry kept. That hardly changed the gap.", "At each structure's end our DFT code searched for a lower electronic state, with the net spin free. The atoms were held in that search, so it can miss a state that is lower only once they have moved. For the states that count it found none more than 0.03 eV lower.", "With r²SCAN+rVV10, VASP also relaxed the states that are stable or nearly so in a larger supercell, of 96 atoms whose images lie 15.8 Å apart, and corrected them likewise. That changed their energies by −0.08 eV at +3, −0.05 eV at +2, −0.03 eV at +1, −0.03 eV at 0 and −0.04 eV at −1. HSE06 wasn't run in that cell, and its energies at those charges are given the same changes. Any other charge takes the change of the nearest one that was repeated.", "As the Fermi level rises through the gap, the defect's charge goes from +3 to +2, then +1, then 0, then −1. (+3/+2) lies 0.20 eV above the valence-band top and 2.55 eV below the conduction-band bottom. (+2/+1) lies 0.67 eV above the valence-band top and 2.08 eV below the conduction-band bottom. (+1/0) lies 2.17 eV above the valence-band top and 0.59 eV below the conduction-band bottom. (0/−1) lies 2.66 eV above the valence-band top and 0.09 eV below the conduction-band bottom.", "Counting from the valence-band top, the study from r²SCAN+rVV10's energies, in the same gap, has (+3/+2) at 0.34 eV; (+2/+1) at 0.74 eV; (+1/0) at 2.24 eV; (0/−1) at 2.57 eV.", "At a charge of +3, it has 4 Te at 2.63 Å, where Mg had 4 Te at 2.79 Å. At a charge of +2, with one unpaired electron and 81% of the atoms' spin on one Ta, it has 4 Te at 2.68 Å, where Mg had 4 Te at 2.79 Å. At a charge of +1, with two unpaired electrons and 80% of the atoms' spin on one Ta, it has 4 Te at 2.74 Å, where Mg had 4 Te at 2.79 Å. At a charge of 0, with three unpaired electrons and 73% of the atoms' spin on one Ta, it has 4 Te at 2.76 Å, where Mg had 4 Te at 2.79 Å. At a charge of −1, with two unpaired electrons and 78% of the atoms' spin on one Ta, it has 4 Te at 2.76 to 2.88 Å and 1 Cd at 2.83 Å, where Mg had 4 Te at 2.79 Å, and lies 0.3 Å off the site, and one Cd atom has moved 1.9 Å towards the defect's site.", "The defect's own relaxation in HSE06 gained 0.02 eV at +3, 0.02 eV at +2, 0.01 eV at +1, 0.01 eV at 0, 0.01 eV at −1, 0.01 eV at −2 and 0.02 eV at −3.", "At a charge of +2 the defect can capture an electron from the conduction-band bottom, which frees 2.08 eV. The atoms then move, by 2.8 amu^½ Å in mass-weighted distance, and give 0.27 eV to phonons, so the emission peaks at 1.81 eV. Of that relaxation, 0.08 eV is the correction for the cell's size, mostly for the ions' polarisation beyond it. The motion and its forces are only those within the cell. By the forces that set off that motion, the phonons' mean energy is 24 meV, and so the Huang–Rhys factor is 11. That makes the band 0.19 eV wide at half its height in the cold, and 0.29 eV at 300 K. The two states' parabolas cross 3.1 eV up, which is the classical barrier to capture without light. Any error in HSE06's gap passes into these energies. Stiff modes rule the phonons' mean energy, so the Huang–Rhys factor is a lower bound. This isn't the light of a transition within Ta's own d or f shells, which wasn't calculated. This hybrid's light, as it's calculated here, wasn't checked against measurement.", "Where Ta has a partly filled d or f shell, its levels are less sure, since its starting structures and spins come from semilocal functionals, and a hybrid too can misplace such a shell. That near the valence-band top, and at so high a charge, (+3/+2) may not lie in the gap at all, given the error of the correction for the cell's size.", "The level (0/−1) lies so near the conduction-band bottom that the charge −1 may not be stable. HSE06 often makes so wide a gap too narrow, by a few tenths of an eV or, in the widest, by over 2 eV, so levels may lie further from one edge or both than is given, and one just inside the true gap may be missed."], "on DD-RSH-CAM": ["Our DFT code then relaxed the perfect cell and nine of the defect's structures in DD-RSH-CAM, on the same lattice but without dispersion forces. The perfect cell's atoms moved by up to 0.01 Å, which gained 0.00 eV, and the defect's structures were given the same moves beforehand. The valence-band top and the gap of 3.36 eV are DD-RSH-CAM's by our DFT code for the crystal's own cell, whose atoms were relaxed likewise, but on a k-mesh and with its symmetry kept. That narrowed the gap by 0.01 eV. DD-RSH-CAM's share of exact exchange falls from 100% at short range to 18% at long range, which is the inverse of the crystal's electronic permittivity, and is half way between at 0.4 Å.", "At each structure's end our DFT code searched for a lower electronic state, with the net spin free. The atoms were held in that search, so it can miss a state that is lower only once they have moved. For the states that count it found none more than 0.03 eV lower.", "With r²SCAN+rVV10, VASP also relaxed the states that are stable or nearly so in a larger supercell, of 96 atoms whose images lie 15.8 Å apart, and corrected them likewise. That changed their energies by −0.08 eV at +3, −0.05 eV at +2, −0.03 eV at +1, −0.03 eV at 0 and −0.04 eV at −1. DD-RSH-CAM wasn't run in that cell, and its energies at those charges are given the same changes. Any other charge takes the change of the nearest one that was repeated.", "As the Fermi level rises through the gap, the defect's charge goes from +3 to +2, then +1, then 0, then −1. (+3/+2) lies 0.33 eV above the valence-band top and 3.02 eV below the conduction-band bottom. (+2/+1) lies 0.81 eV above the valence-band top and 2.55 eV below the conduction-band bottom. (+1/0) lies 2.44 eV above the valence-band top and 0.91 eV below the conduction-band bottom. (0/−1) lies 3.17 eV above the valence-band top and 0.19 eV below the conduction-band bottom.", "Counting from the valence-band top, the study from r²SCAN+rVV10's energies, in HSE06's gap of 2.8 eV, has (+3/+2) at 0.34 eV; (+2/+1) at 0.74 eV; (+1/0) at 2.24 eV; (0/−1) at 2.57 eV.", "At a charge of +3, it has 4 Te at 2.63 Å, where Mg had 4 Te at 2.78 Å. At a charge of +2, with one unpaired electron and 85% of the atoms' spin on one Ta, it has 4 Te at 2.68 Å, where Mg had 4 Te at 2.78 Å. At a charge of +1, with two unpaired electrons and 81% of the atoms' spin on one Ta, it has 4 Te at 2.73 Å, where Mg had 4 Te at 2.78 Å. At a charge of 0, with three unpaired electrons and 76% of the atoms' spin on one Ta, it has 4 Te at 2.79 Å, where Mg had 4 Te at 2.78 Å. At a charge of −1, with two unpaired electrons and 80% of the atoms' spin on one Ta, it has 4 Te at 2.78 to 2.89 Å and 1 Cd at 2.86 Å, where Mg had 4 Te at 2.78 Å, and lies 0.3 Å off the site, and one Cd atom has moved 1.9 Å towards the defect's site.", "The defect's own relaxation in DD-RSH-CAM gained 0.02 eV at +3, 0.03 eV at +2, 0.00 eV at +1, 0.01 eV at 0, 0.01 eV at −1, 0.01 eV at −2 and 0.02 eV at −3.", "At a charge of 0 the defect can capture a hole from the valence-band top, which frees 2.44 eV. The atoms then move, by 3.9 amu^½ Å in mass-weighted distance, and give 0.25 eV to phonons, so the emission peaks at 2.19 eV. Of that relaxation, 0.10 eV is the correction for the cell's size, mostly for the ions' polarisation beyond it. The motion and its forces are only those within the cell. By the forces that set off that motion, the phonons' mean energy is 23 meV, and so the Huang–Rhys factor is 11. That makes the band 0.18 eV wide at half its height in the cold, and 0.28 eV at 300 K. The two states' parabolas cross 4.8 eV up, which is the classical barrier to capture without light. Any error in DD-RSH-CAM's gap passes into these energies. Stiff modes rule the phonons' mean energy, so the Huang–Rhys factor is a lower bound. This isn't the light of a transition within Ta's own d or f shells, which wasn't calculated. This hybrid's light, as it's calculated here, wasn't checked against measurement.", "Where Ta has a partly filled d or f shell, its levels are less sure, since its starting structures and spins come from semilocal functionals, and a hybrid too can misplace such a shell."]}, "run_times": ["HSE06 single point, with a search for lower states, in our DFT code, 2 runs (48 atoms): 160 to 464 s each on 8 vCPUs (AMD EPYC, Intel Xeon).", "HSE06 relaxation, with a search for lower states, in our DFT code, 9 runs (48 atoms): 78 to 1,282 s each on 8 vCPUs (AMD EPYC, Intel Xeon).", "HSE06 band edges of the host in our DFT code (8 atoms): 6 s on 16 vCPUs (AMD EPYC).", "HSE06 relaxation of the host's own cell in our DFT code (8 atoms): 12 s on 8 vCPUs (Intel Xeon).", "HSE06 band edges of the host in our DFT code (8 atoms): 13 s on 8 vCPUs (Intel Xeon).", "DD-RSH-CAM single point, with a search for lower states, in our DFT code, 2 runs (48 atoms): 216 to 1,032 s each on 8 vCPUs (AMD EPYC, Intel Xeon).", "DD-RSH-CAM relaxation, with a search for lower states, in our DFT code, 10 runs (48 atoms): 153 to 3,316 s each on 8 vCPUs (AMD EPYC, Intel Xeon).", "DD-RSH-CAM band edges of the host in our DFT code (8 atoms): 9 s on 16 vCPUs (AMD EPYC).", "DD-RSH-CAM relaxation of the host's own cell in our DFT code (8 atoms): 51 s on 8 vCPUs (Intel Xeon).", "DD-RSH-CAM band edges of the host in our DFT code (8 atoms): 52 s on 8 vCPUs (Intel Xeon).", "HSE06 single point of a reference in our DFT code, 2 runs (1 to 2 atoms): 13 to 17 s each on 8 vCPUs (AMD EPYC).", "r²SCAN+rVV10 single point, with a search for lower states, in our DFT code, 6 runs (48 atoms): 113 to 282 s each on 8 vCPUs (AMD EPYC, Intel Xeon).", "r²SCAN+rVV10 single point of a reference in our DFT code, 2 runs (1 to 2 atoms): 4 s each on 8 vCPUs (AMD EPYC).", "G₀W₀ of the host in our DFT code (8 atoms): 9 s on 16 vCPUs (AMD EPYC).", "G₀W₀ of a doped supercell in our DFT code (48 atoms): 83 s on 16 vCPUs (AMD EPYC)."]}